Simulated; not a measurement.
{"formula": "NbCuGa2", "space_group": "P4/mmm", "property": "orbital make-up of the electronic states", "method": {"name": "r²SCAN, with Löwdin's projections of the states", "program": "our DFT code", "known_error": "In our tests on 61 crystals, our DFT code and VASP agreed within 0.05 eV on a centre and 1 point on a share nine times in ten, but another choice of orbitals often changes a share by 10 to 60% of itself, and typically moves a centre by 0.1 eV, or by 0.3 for an early metal's d and 0.7 for a metal's p."}, "notes": ["Our DFT code projects the states on free atoms' orbitals, made orthogonal by Löwdin's method, and our own script averages over energy, so counts and shares are approximate.", "A shell's centre is the mean energy of the middle 80% of its filled states, over all its element's atoms, and its marks are the means around their 10% and 90% points. Its count includes its share of the bonds, so a formally empty shell has one too.", "Energies are from the Fermi level, and states are counted down to −12 eV, or −17 for Nb 4d, Ga 4s and Ga 4p. A shell may have gaps between its marks, so its centre is a mean and needn't be a level. Weight in a distant band can pull a mark far out, and the centre too.", "Densities of states are of both spins, and are converged to about 5%, except beside narrow peaks and in dips. Those at the Fermi level are averaged over about 0.1 eV, so beside a steep edge they take in its tail.", "The rest of the states lies in shells that aren't named, such as most elements' outer s, or in no orbital, as between the atoms. Most metals' empty p shells aren't projected on, so their neighbours' counts and shares take in part of that weight."], "structure": {"cell": {"a": 3.943, "c": 3.772}, "sites": [["Nb", "1a", 0, 0, 0], ["Cu", "1c", 0.5, 0.5, 0], ["Ga", "2e", 0, 0.5, 0.5]], "relaxed_in": "r²SCAN", "starting_structure": "a calculated one from the Alexandria database"}, "values": {"filled_shells": {"Nb 4d": {"electrons_per_atom": 4.7, "centre_eV": -2.68, "lower_mark_eV": -6.4, "upper_mark_eV": -0.7}, "Cu 3d": {"electrons_per_atom": 9.7, "centre_eV": -3.41, "lower_mark_eV": -4.4, "upper_mark_eV": -2.2}, "Ga 4s": {"electrons_per_atom": 1.0, "centre_eV": -7.44, "lower_mark_eV": -10.2, "upper_mark_eV": -3.2}, "Ga 4p": {"electrons_per_atom": 2.2, "centre_eV": -4.16, "lower_mark_eV": -8.5, "upper_mark_eV": -1.4}}, "states_at_the_fermi_level_per_eV_per_atom": 0.2, "mean_states_per_eV_per_atom_in_ranges_from_the_fermi_level": {"−1.5 to 0 eV": 0.38, "−0.3 to 0 eV": 0.23, "0 to 0.3 eV": 0.19, "0 to 1.5 eV": 0.46}, "shares_at_the_fermi_level_percent": {"Nb 4d": 62, "Ga 4p": 21, "Cu 3d": 8, "Ga 4s": 4, "the rest": 6}, "states_at_the_fermi_level_per_eV_per_atom_of_its_element": {"Nb 4d": 0.51, "Cu 3d": 0.066, "Ga 4s": 0.014, "Ga 4p": 0.085}}, "ground_state": {"method": "r²SCAN", "program": "our DFT code", "energy_above_hull_meV_per_atom": 14, "magnetic_order": "none"}, "notes_on_the_results": {"notes": ["Within 1.5 eV of the Fermi level the density of states, per eV and atom and averaged over about 0.1 eV, is highest (0.84) at the upper end of that range. Within 1.5 eV of the Fermi level it is lowest (0.19) at +0.20 eV."]}, "run_times": {"this_property": ["Our DFT code, r²SCAN single point with density of states (4 atoms, 810 k-points, 17×17×17 k-mesh for the density of states): 20 s on 4 vCPUs (AMD EPYC)."]}}